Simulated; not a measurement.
{"step": "CCCHCC* → CCCCC* + H*", "face": "CoAl(110)", "about": "Part of a network of reactions for the thermal atomic layer deposition of CoAl on itself. The slab was cut from the crystal at rev-vdW-DF2's lattice (a = 2.839 Å), and is 6.2 Å thick, with its lowest 50% of atoms held and Al and Co outermost. It's the face that NiAl and RhAl have lowest in rev-vdW-DF2, and its surface energy is 5% above that of CoAl's own lowest, (210), at the middle of the film's range of chemical potentials. In rev-vdW-DF2's tests of this slab with Cl, CO and an adatom, a finer k-mesh than the energies' moved an energy of adsorption by up to 0.02 eV (0.8%), a wider cell (where the site was the same) by 0.006 eV (0.3%), and more held layers by 0.04 eV (1.9%), where the percentages are of those energies' mean size. The clean slab has no moment in rev-vdW-DF2, but r²SCAN+rVV10 has a magnetic state that is 41 meV an atom lower, which isn't used.", "method": "Plane-wave PAW DFT in our DFT code. rev-vdW-DF2 made the structures and vibrations, from starts that learned potentials proposed, and r²SCAN+rVV10, optB88-vdW and RPBE are single points on those structures. optB88-vdW is close kin to rev-vdW-DF2, so their agreement shows little, and RPBE has no dispersion, so it binds large fragments too weakly. A star marks what is adsorbed. Each fragment is alone in its cell on a clean face, where a film that grows is crowded and rough. Energies are electronic, with no zero-point energy unless they say so. The slab is Al32Co32, with its lowest 32 atoms held, in a cell of 0.91 nm² by 22.5 Å, with a dipole correction. Its k-mesh is 2×2 shifted for structures and 3×3 shifted for energies, which are extrapolated from a Gaussian smearing of 0.2 eV. Each energy had a search for lower electronic states. rev-vdW-DF2's also tested for a magnet, and the other methods have spin only where it found one. Wavenumbers are with the slab held still, so by the reduced mass the stretch of a bond to one of its atoms is too low, by up to about half where that atom is much the lighter. Reactants and products are each at their lowest found, and apart, from runs that aren't among those timed here. Atoms count as bonded within 1.22 times the sum of their covalent radii plus 0.1 Å, and hollows of different stacking aren't told apart.", "search": "The learned potential PET-MAD began 18 scans and 40 guesses with the bonds half made, and refined the lowest, which it also tried at 24 other places. Another learned potential climbed from 32 copies of the lowest tops. DFT tried 2 of the lowest paths, and a lower one may exist. Moves between sites and conformers are taken to be faster than the step. One calculator jumped between all these structures, which is the likely cause of any warning on its trajectory's energy.", "known_errors": ["Against 15 barriers of small molecules on Ru, Rh, Ir and NiAl, derived from measurements (three are those of functionals that match molecular beams, one of them RPBE), the mean absolute error was 0.41 eV (46% of the mean size) in rev-vdW-DF2, 0.50 (55%) in r²SCAN+rVV10, 0.35 (39%) in optB88-vdW and 0.16 (18%) in RPBE. On average rev-vdW-DF2 put the 7 from the gas 0.56 eV (77%) too low, the 5 splittings on the surface 0.29 eV (31%) too low and the 3 recombinations 0.28 eV (22%) too high. In rev-vdW-DF2, 29 differences between them of over 0.2 eV (0.87 on average) were 58% off, and 86% had the right sign. So rev-vdW-DF2 missed our pass mark (0.2 eV and 25%, with differences under 50% off and 85% right in sign). RPBE met it. Trends between faces are barely tested. No measured case had a halogen, a precursor or a large ligand, or was on Mo or a silicide.", "A random 162 steps were searched again on PET-MAD alone, about three times as hard and from another seed. In rev-vdW-DF2 its top was over 0.1 eV lower (about 14% of a typical barrier) in 24, and that much higher in 11. Only 10 of the lower ones were converged saddles that lead to the products, and those were at most 0.5 eV lower.", "As a test of the program alone, VASP made r²SCAN+rVV10 single points on the same structures for 1099 steps of smaller fragments without spin. Its barriers differed from our DFT code's by a mean 0.004 eV (0.6% of their mean size), and by at most 0.03."], "outcome": "The top is a saddle that was converged on DFT's forces, with a negative curvature along its mode. DFT relaxations from its two sides gave the structures before and after it. Those could stop at 0.05 eV/Å, so either may be a shelf and no true minimum.", "top_above_the_reactants_eV": {"rev-vdW-DF2": 1.65, "r²SCAN+rVV10": 1.73, "optB88-vdW": 1.7, "RPBE": 1.76, "range": "0.11 eV, 6% of their mean size (0.08 eV without RPBE)"}, "reaction_energy_eV": {"rev-vdW-DF2": 0.65, "r²SCAN+rVV10": 0.72, "optB88-vdW": 0.66, "RPBE": 0.85, "range": "0.20 eV, 28% of their mean size (0.07 eV without RPBE)", "signs": "agree"}, "rates": {"about": "By transition-state theory, at kT/h over the highest in free energy of the top and the two sides, with no tunnelling, diffusion or count of equivalent paths. Where two fragments meet, a constant is per site, and is to be multiplied by both coverages. The adsorbate's atoms vibrate harmonically on a rigid slab, with imaginary modes and those under 50 cm⁻¹ raised to that, which understates the entropy of what is loosely bound.", "°C": [200, 300, 400], "forward": {"rev-vdW-DF2_zero_point_change_to_the_top_eV": -0.19, "rev-vdW-DF2_prefactor_over_the_top_at_300_°C_per_s": "8.8e+12", "log10_rate_constant_per_s": {"rev-vdW-DF2": [-2.8, 0.0, 2.0], "r²SCAN+rVV10": [-3.5, -0.6, 1.5], "optB88-vdW": [-3.2, -0.3, 1.7], "RPBE": [-3.9, -0.9, 1.2], "range": [1.1, 0.9, 0.8], "range_without_RPBE": [0.7, 0.6, 0.5]}}, "backward": {"rev-vdW-DF2_zero_point_change_to_the_top_eV": -0.03, "rev-vdW-DF2_prefactor_over_the_top_at_300_°C_per_s": "9.8e+12", "log10_rate_constant_per_s": {"rev-vdW-DF2": [2.6, 4.4, 5.7], "r²SCAN+rVV10": [2.6, 4.4, 5.7], "optB88-vdW": [2.3, 4.2, 5.5], "RPBE": [3.7, 5.3, 6.5], "range": [1.4, 1.1, 1.0], "range_without_RPBE": [0.3, 0.2, 0.2]}}}, "in_rev-vdW-DF2": {"apart": {"CCCHCC*": "C to 2 Al and 2 Co; C to 1 Al and 1 Co (×2); C to 1 Al and 2 Co", "CCCCC*": "C to 1 Al and 2 Co (×3); C to 1 Co (×2)", "H*": "H to 2 Co"}, "along_the_path": {"before": {"eV_against_the_top_on_the_structures_mesh": -1.66, "parting_C3–H4_Å": 1.1, "bonded": "C to 2 Al and 2 Co; C to 1 Al and 1 Co (×2); C to 1 Al and 2 Co"}, "top": {"eV_against_the_top_on_the_structures_mesh": 0.0, "parting_C3–H4_Å": 1.61, "bonded": "C to 1 Al and 2 Co (×2); C to 1 Al and 1 Co (×2); C to 1 Al; H to 1 Al"}, "after": {"eV_against_the_top_on_the_structures_mesh": -0.84, "parting_C3–H4_Å": 3.31, "bonded": "C to 1 Al and 2 Co (×2); C to 1 Al and 1 Co (×2); H to 1 Co"}}, "at_the_top": {"bonds_to_the_slab_Å": {"C1–Co(s)": [1.78, 1.98], "C1–Al(s)": [2.26], "C2–Co(s)": [2.21], "C2–Al(s)": [2.22], "C3–Al(s)": [2.33], "H4–Al(s)": [2.01], "C5–Co(s)": [2.03], "C5–Al(s)": [2.45], "C6–Co(s)": [1.83, 2.07], "C6–Al(s)": [2.17]}, "own_bonds_Å": {"C1–C2": 1.34, "C2–C3": 1.38, "C3–C5": 1.38, "C5–C6": 1.31}, "bader_charge_e": -2.26, "bader_charges_e": {"C1": -0.64, "C2": -0.37, "C3": -0.08, "H4": -0.14, "C5": -0.41, "C6": -0.63}, "work_function_eV": {"clean": 5.0, "with_it": 5.13}, "d_band_centre_of_the_bonded_atoms_when_clean_eV": -0.72, "largest_move_of_a_slab_atom_Å": 0.22, "wavenumbers_cm-1": "1242i 128 220 253 319 346 365 385 451 473 493 587 845 913 1000 1218 1537 1671", "structure_Å": "C1 0.00 0.00 1.13; C2 -0.23 1.19 1.69; C3 -1.30 2.01 1.98; H4 -2.64 1.37 1.37; C5 -1.30 3.34 1.62; C6 -0.96 4.54 1.18; Al(s) -1.40 1.19 -0.19; Co(s) 1.11 1.13 -0.06; Co(s) -0.44 -1.13 -0.18; Al(s) 0.46 3.49 -0.08; Co(s) -2.19 3.60 -0.19; Co(s) -0.57 5.78 -0.10"}}, "run_times": ["a search for a fragment's poses with the learned potential PET-MAD (70 atoms): 503 s on 16 vCPUs (AMD EPYC).", "a search for a step's saddles with the learned potential PET-MAD (70 atoms): 483 s on 16 vCPUs (AMD EPYC).", "rev-vdW-DF2 search for a saddle and its ends in our DFT code, with the learned potential PET-MAD choosing the steps (70 atoms): 422 s on 16 vCPUs (AMD EPYC).", "rev-vdW-DF2 relaxation of a slab in our DFT code (64 atoms): 17 s on 16 vCPUs (AMD EPYC).", "rev-vdW-DF2 single point on a slab in our DFT code, with a search for lower electronic states, 3 runs (64 to 70 atoms): 11 to 234 s each on 16 vCPUs (AMD EPYC).", "r²SCAN+rVV10 single point on a slab in our DFT code, with a search for lower electronic states, 2 runs (64 to 70 atoms): 62 to 103 s each on 16 vCPUs (AMD EPYC).", "optB88-vdW single point on a slab in our DFT code, with a search for lower electronic states, 2 runs (64 to 70 atoms): 23 to 82 s each on 16 vCPUs (AMD EPYC, Intel Xeon).", "RPBE single point on a slab in our DFT code, with a search for lower electronic states, 2 runs (64 to 70 atoms): 15 to 30 s each on 16 vCPUs (AMD EPYC).", "searches for saddles and their ends with a learned potential, and not DFT (70 atoms): 15 s on one shared H100.", "rev-vdW-DF2 force constants of an adsorbate by finite differences in our DFT code (70 atoms): 459 s on 16 vCPUs (AMD EPYC)."]}